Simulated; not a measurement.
{"formula": "Tl3CeBi3S8", "space_group": "R-3m", "property": "effective masses", "method": {"name": "r²SCAN+rVV10 without spin–orbit coupling or phonons, as the bare bands' conductivity masses, averaged over each edge's carriers at 300 K", "program": "The DFT code and BoltzTraP2 26.3.1"}, "notes": ["A carrier's mass is the harmonic mean over directions.", "The distance to the next band is the least at one k-point, among the states within 0.1 eV of the edge.", "A density-of-states mass gives the effective density of states at 300 K, and can lie under the conductivity mass where a band isn't parabolic.", "Spin–orbit coupling on its heavy atoms can change the masses markedly.", "The remaining notes are on the crystal's structure and ground state.", "r²SCAN leaves the 4f electron of trivalent Ce at the Fermi level, which can make an insulator a metal. A partly filled 4f shell has several states in r²SCAN, and a calculation can end in one that is up to 0.1 eV per atom above the lowest.", "Without spin–orbit coupling, the gap in r²SCAN+rVV10 of a compound of Pb, Bi or Po can be far wider than the real one, as it is in PbTe and Bi₂Te₃.", "With spin–orbit coupling a gap in r²SCAN+rVV10 is usually too narrow, so it needn't be nearer the real one than the gap without."], "caution": "Some of these results are doubtful; see the notes after them.", "values": {"electron_mass_mₑ": 23, "electron_masses_by_direction_mₑ": {"in the ab plane": 20, "along c": 31}, "electron_density_of_states_mass_mₑ": 4.9, "effective_density_of_conduction_states_at_300_K_per_cm3": 2.7e+20, "conduction_bottom_at": "Γ", "distance_to_the_next_conduction_band_eV": 0.14, "hole_mass_mₑ": 0.42, "hole_masses_by_direction_mₑ": {"in the ab plane": 0.36, "along c": 0.6}, "hole_density_of_states_mass_mₑ": 0.39, "effective_density_of_valence_states_at_300_K_per_cm3": 6e+18, "valence_top_at": "Γ", "distance_to_the_next_valence_band_eV": 0.29}, "structure": {"cell": {"a": 8.139, "c": 22.18}, "sites": [["Tl", "9d", 0.5, 0, 0.5], ["Ce", "3a", 0, 0, 0], ["Bi", "9e", 0.5, 0, 0], ["S", "6c", 0, 0, 0.2624], ["S", "18h", 0.1621, 0.8379, 0.0684]], "relaxed_in": "r²SCAN+rVV10", "starting_structure": "a calculated one from the Alexandria database"}, "ground_state": {"method": "r²SCAN+rVV10", "program": "dft", "energy_above_hull_meV_per_atom": 32, "magnetic_order": "none"}, "notes_on_the_results": {"notes": ["The conduction band may be cerium's 4f, which r²SCAN misplaces.", "The remaining notes are on the crystal's structure and ground state.", "Its Ce comes out tetravalent, with no moment, which is doubtful in a compound without N, O, F or Cl: in our tests Ce was trivalent in all 30 such compounds that had a gap and a measured structure, though most of their formulas ask for that. So the real crystal, if it exists, may have moments on Ce, and then a narrower gap or none, whatever the method's usual error."], "on_the_method": {"known_error": "We have no test on bands as narrow as its electrons', whose masses depend strongly on the functional, and whose real carriers often hop as small polarons."}}, "run_times": {"this_property": ["r²SCAN+rVV10 single point with band energies, 6 runs (15 atoms, 4×4×4 k-mesh): from 5 s (bands at 22 k-points) to 42 s (bands at 320 k-points) on 16 vCPUs, summing to 2.2 min.", "BoltzTraP2, band interpolation and Boltzmann transport (15 atoms, 10 bands, 175 irreducible k-points): 8 s on 4 vCPUs (Intel Xeon).", "Together these used 35 vCPU-minutes."]}}